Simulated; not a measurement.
{"formula": "Sb2Te3", "space_group": "R-3m", "property": "a dopant's or impurity's charge states, levels and formation energy", "of": {"defect": "Ce on Sb's site"}, "series": ["Guests on Sb's site in Sb2Te3 (R-3m)", "Ce on Sb's site in different crystals"], "results": {"r²SCAN+rVV10": {"method": {"name": "r²SCAN+rVV10 supercell at one k-point, searched from several starting structures in PBEsol, corrected for its size, and set against HSE06's band edges, with the energies of the states that are stable or nearly so from a larger supercell of 95 atoms at four k-points", "program": "VASP 6.6.1 for the supercells and the alignment of the band edges, and our DFT code for the host's permittivities, gap in HSE06 and competing phases, with our own scripts for the search, the relaxations and the size correction", "known_error": "Levels of a 4f shell weren't checked against measurement. In r²SCAN, Eu's lay 1.1 and 2.9 eV nearer the valence band, in two crystals, than an empirical model of spectra puts them. For impurities of all sorts it missed our pass mark in Ge, since it lacked over a fifth of the levels and it often mistook the change from one guest to another: 29 levels were 24% of the gap off on average, and mostly too high. The tests of the method as it's run here weren't blind: the calculation, and our rules for which values count, were refined after results on those cases had been seen, though nothing was fitted to them. Formation energies were checked only for 8 interstitial 3d metals in Si, and were 0.43 eV (16%) from measured ones on average, and mostly too low.", "formation_energies": "They are VASP's, all lowered by 0.05 eV, which is our DFT code's difference from it on single points at a charge of 0, each with its own elements. That is because VASP's PAW files here are lighter."}, "values": {"host_band_gap_in_HSE06_eV": 0.43, "stable_charges": [0], "further_charges_may_be_stable": true, "transition_levels": [], "formation_energy_with_fermi_level_at_valence_band_top_eV": {"+1": 1.06, "0": 0.7, "-1": 1.82}, "formation_energy_with_fermi_level_in_mid_gap_eV": 0.7, "growth_for_these_energies": {"favours_the_defect": "most", "chemical_potentials_from_elements_at_0_K_eV": {"Ce": -4.15, "Sb": 0.0}, "in_equilibrium_with": ["elemental Sb", "solid Ce₁₀Te₁₉ from the Materials Project"]}, "unpaired_electrons": {"0": 1}}, "bader_charges": {"method": "Bader's partition of r²SCAN+rVV10's density in our DFT code, on VASP's structures and spins, in units of e. They are usually much smaller than formal charges.", "by_the_cell's_charge": {"0": {"guest": 1.63, "atom_that_it_replaces": 0.59, "nearest_neighbours": [{"element": "Te", "count": 6, "mean_charge": -0.6, "in_the_perfect_crystal": -0.42}]}}}, "second_code": {"method": "Our DFT code repeated the stable states in r²SCAN+rVV10 as single points on VASP's structures and spins, with its own PAW files and its own energies of the elements. It then searched each for a lower electronic state, with the spin free and the atoms held. The structures, the band edges, any change in a larger supercell and any hydrogen-like estimate are taken from the first calculation, so those aren't checked.", "formation_energy_from_the_elements_in_mid_gap": {"VASP_eV": -3.4, "dft_eV": -3.45, "difference_as_percent": -1.5}, "search_by_charge": {"0": "It found no state more than 0.05 eV lower."}}}, "HSE06": {"method": {"name": "HSE06 supercell at one k-point, with the atoms relaxed from where r²SCAN+rVV10 left them after a search in PBEsol, and corrected for its size, with r²SCAN+rVV10's changes of energy in a larger supercell of 95 atoms at four k-points", "program": "Our DFT code, after the semilocal runs in VASP 6.6.1, with our own scripts for the search, the relaxations and the size correction", "known_error": "Levels of a 4f shell weren't checked against measurement. In r²SCAN, Eu's lay 1.1 and 2.9 eV nearer the valence band, in two crystals, than an empirical model of spectra puts them. For impurities of all sorts it missed our pass mark in Ge, since it lacked over a fifth of the levels and it often mistook the change from one guest to another: 30 levels were 24% of the gap off on average, and mostly too high. The tests of the method as it's run here weren't blind: the calculation, and our rules for which values count, were refined after results on those cases had been seen, though nothing was fitted to them."}, "values": {"host_band_gap_eV": 0.47, "stable_charges": [0], "transition_levels": []}}, "DD-RSH-CAM": {"method": {"name": "DD-RSH-CAM supercell at one k-point, with the atoms relaxed from where r²SCAN+rVV10 left them after a search in PBEsol, and corrected for its size, with r²SCAN+rVV10's changes of energy in a larger supercell of 95 atoms at four k-points", "program": "Our DFT code, after the semilocal runs in VASP 6.6.1, with our own scripts for the search, the relaxations and the size correction", "known_error": "Levels of a 4f shell weren't checked against measurement. In r²SCAN, Eu's lay 1.1 and 2.9 eV nearer the valence band, in two crystals, than an empirical model of spectra puts them. For impurities of all sorts it missed our pass mark in Ge, since it lacked over a fifth of the levels and it often mistook the change from one guest to another: 30 levels were 23% of the gap off on average, and mostly too high. The tests of the method as it's run here weren't blind: the calculation, and our rules for which values count, were refined after results on those cases had been seen, though nothing was fitted to them."}, "values": {"host_band_gap_eV": 0.28, "stable_charges": [0], "transition_levels": []}}}, "agreement": "The functionals r²SCAN+rVV10, HSE06 and DD-RSH-CAM agree that this defect stays neutral, with no donor or acceptor level. Further charges may be stable in r²SCAN+rVV10. These results aren't independent: the hybrids start from r²SCAN+rVV10's structures and spins, or from each other's, and try no other charge, and r²SCAN+rVV10 takes HSE06's band edges.", "formation_energy_from_the_elements_in_mid_gap": {"about": "The guest comes from its element at 0 K, and any atom that it replaces returns to its own, so no compound limits their chemical potentials. The Fermi level is in the middle of HSE06's gap, and each method has its own lowest charge there. The elements have r²SCAN's structures and magnetic orders in each method, but for weak moments and moves worth under 0.05 eV, and any change that r²SCAN found in a larger supercell is added in each. Unless it's noted otherwise, the r²SCAN and rev-vdW-DF2 values are VASP's, shifted by our DFT code's difference from it on single points in r²SCAN. The HSE06 value comes from the same code and supercells as its levels, with no dispersion forces. The rev-vdW-DF2 value comes from single points in VASP on r²SCAN's structures and spins, at each charge within 0.5 eV of the lowest in r²SCAN. HSE06's and rev-vdW-DF2's formation energies haven't been checked against measurements. HSE06's value rests on elemental Ce, and a hybrid is poorly suited to a metal with partly filled d bands.", "r²SCAN+rVV10": {"program": "VASP, shifted towards our DFT code", "charge": 0, "energy_eV": -3.45}, "HSE06": {"program": "our DFT code", "charge": 0, "energy_eV": -4.4, "by_charge_with_fermi_level_at_valence_band_top_eV": {"0": -4.4}}, "rev-vdW-DF2": {"program": "VASP, shifted towards our DFT code", "charge": 0, "energy_eV": -2.55}, "agreement": {"on_the_sign": "they agree", "spread_eV": 1.85, "spread_as_percent_of_the_mean_size": 53}}, "explaining_quantities": {"about": "These are for the first supercell, and the charges that came out stable, except those whose energy is only an estimate. Each functional relaxes from the last one's structure, and stops once it's predicted to gain under 8 meV more (16 in r²SCAN, after its first step), so distances may be a few hundredths of an Å off its own minimum, or still the last one's. One k-point can split bonds that should be equal, by as much as 6% for a soft centre in a narrow gap, and so a splitting of that size doesn't show a real distortion. A guest's move off its site may be false too. Orbitals are Kohn–Sham ones at the supercell's one k-point, which misses the band edges, and count from that functional's own valence-band top with no correction for the cell's charge, so they aren't transition levels. The nearest atoms needn't all be bonded.", "host_band_edges_on_r²SCAN+rVV10's_structure_with_the_mean_potentials_aligned": {"r²SCAN+rVV10": {"valence_band_top_eV": 0.0, "conduction_band_bottom_eV": 0.26}, "HSE06": {"valence_band_top_eV": -0.16, "conduction_band_bottom_eV": 0.27}}, "host_static_permittivity_in_r²SCAN_principal_values": [32.1, 232.4, 232.4], "r²SCAN+rVV10": {"moments_and_shares": "within VASP's atomic spheres", "nearest_atoms_of_the_replaced_atom_Å": {"Te": [2.98, 3.01, 3.02, 3.16, 3.17, 3.17]}, "by_charge": {"0": {"nearest_atoms_Å": {"Te": [3.14, 3.15, 3.15, 3.15, 3.17, 3.18]}, "guest_off_its_site_Å": 0.06, "largest_move_of_a_host_atom_Å": 0.15, "the_cell's_moment_μB": 1, "moment_on_the_guest_μB": 1.03, "highest_filled_orbital": {"eV": -0.1, "percent_on_the_guest": 100}, "lowest_empty_orbital": {"eV": 0.41, "percent_on_the_guest": 5}}}}, "HSE06": {"moments_and_shares": "Hirshfeld's and Voronoi's, in our DFT code", "nearest_atoms_of_the_replaced_atom_Å": {"Te": [2.97, 3.0, 3.0, 3.15, 3.16, 3.16]}, "by_charge": {"0": {"nearest_atoms_Å": {"Te": [3.15, 3.16, 3.16, 3.18, 3.18, 3.21]}, "guest_off_its_site_Å": 0.04, "largest_move_of_a_host_atom_Å": 0.2, "the_cell's_moment_μB": 1, "moment_on_the_guest_μB": 1.03, "highest_filled_orbital": {"eV": -0.3, "percent_on_the_guest": 2}, "lowest_empty_orbital": {"eV": 0.7, "percent_on_the_guest": 1}}}}, "DD-RSH-CAM": {"moments_and_shares": "Hirshfeld's and Voronoi's, in our DFT code", "nearest_atoms_of_the_replaced_atom_Å": {"Te": [2.97, 3.0, 3.01, 3.16, 3.17, 3.17]}, "by_charge": {"0": {"nearest_atoms_Å": {"Te": [3.16, 3.17, 3.17, 3.17, 3.17, 3.21]}, "guest_off_its_site_Å": 0.05, "largest_move_of_a_host_atom_Å": 0.19, "the_cell's_moment_μB": 1, "moment_on_the_guest_μB": 1.02, "highest_filled_orbital": {"eV": -0.32, "percent_on_the_guest": 2}, "lowest_empty_orbital": {"eV": 0.51, "percent_on_the_guest": 1}}}}}, "structure": {"host": {"relaxed_in": "r²SCAN+rVV10", "relaxed_by": "our DFT code", "cell": {"a": 4.286, "c": 30.922}, "sites": [["Sb", "6c", 0, 0, 0.3973], ["Te", "3a", 0, 0, 0], ["Te", "6c", 0, 0, 0.2145]], "starting_structure": "a measured one from the Crystallography Open Database"}, "defect_in_r²SCAN+rVV10": {"supercell_vectors_Å": [[10.716, -3.712, 0.0], [-4.286, 2.475, -10.307], [0.0, 14.849, 0.0]], "the_16_nearest_atoms_from_the_guest_by_charge_Å": {"0": [["Te", 2.15, 1.25, -1.92], ["Te", -2.26, -1.26, 1.79], ["Te", 2.21, -1.27, 1.86], ["Te", -2.17, 1.25, -1.92], ["Te", 0.0, -2.49, -1.95], ["Te", -0.04, 2.62, 1.8], ["Sb", 4.27, -0.03, 0.13], ["Sb", 2.14, -3.71, 0.09], ["Sb", 2.12, 3.73, 0.09], ["Sb", -2.17, -3.7, 0.1], ["Sb", -4.3, 0.01, 0.06], ["Sb", -2.16, 3.74, 0.1], ["Sb", 2.14, -1.23, -3.96], ["Sb", -0.01, 2.5, -3.95], ["Sb", -2.16, -1.24, -3.97], ["Te", -0.03, -4.93, 1.77]]}}}, "notes": {"on all the methods": ["Charges from +1 to −1 were calculated, in a supercell of 50 atoms whose images lie 11.3 Å apart. There, at one mean-value k-point, away from Γ, VASP relaxed 22 defect structures with PBEsol, and then, with r²SCAN+rVV10, the best at each charge that the defect held. A relaxation stops, often at its first step in the second functional, once it is predicted to gain under 4 meV more in the first or 8 meV in the second (16 after its first step), and that gain is counted. One that runs out of steps may have up to 50 meV left. The size correction (after Kumagai and Oba) uses a static permittivity of 32 to over 200 by axis. Across a direct gap of only 0.29 eV that permittivity may be too large, and so the correction too small. It may also be unconverged. Of the structures in PBEsol, 8 began from random distortions, at charges of +1 and 0. Where PBEsol left other forms near the best there, the lowest few were relaxed in r²SCAN+rVV10 too. That stage found no clearly lower state that is counted.", "Only the nearest neighbours are listed, so longer bonds may be left out.", "Every value leaves out spin–orbit coupling, which in r²SCAN+rVV10 narrows the host's gap by 0.16 eV (59%).", "The host was relaxed with its symmetry kept. On a coarser k-mesh that both codes took, VASP's gap with the supercell's PAW files differs from our DFT code's in HSE06 by −0.080 eV (−18.4%), and in DD-RSH-CAM by −0.078 eV (−27.9%). The conduction-band bottom is set by our DFT code's gap, so depths below it from VASP's cells would change by as much against VASP's own.", "DD-RSH-CAM's share of exact exchange comes from the electronic permittivity in r²SCAN, and wasn't made self-consistent. Fitted to the screening in the random-phase approximation on r²SCAN's bands, its inverse range is 1.18 Å⁻¹.", "Spin–orbit coupling closes the host's gap in r²SCAN, or nearly does, and may invert its bands, so that gap's change may understate how far the edges move.", "The search can still miss a lower structure. In 91 settled defects of a random sample, twelve further random starting structures at each charge that they held lowered the least energy at some Fermi level by over 0.1 eV in 11, in r²SCAN's first supercell. The median of those falls was 0.4 eV (17% of the gap), and the largest 1.9 eV. Counting unstable charges too, 27 of 424 states fell by over 0.1 eV. This record's values include no such further random structures.", "To scale any error here, 0.1 eV is 23% of this crystal's gap in HSE06. The tests and other runs of ours that the methods' notes cite mostly used earlier builds of the programs."], "on r²SCAN+rVV10": ["Aligned by the mean electrostatic potential, HSE06's valence-band top lies 0.16 eV below r²SCAN+rVV10's, and its conduction-band bottom 0.02 eV above r²SCAN+rVV10's, whose gap is 0.26 eV with the supercell's settings. Unless it is said below, a deep level stays put while those edges move, so its depth changes by that edge's shift.", "With r²SCAN+rVV10, VASP also relaxed the states that are stable or nearly so in a larger supercell, of 95 atoms whose images lie 14.9 Å apart, and corrected them likewise. That changed their energies by +0.03 eV at 0. In that cell they and the perfect crystal were last relaxed with four k-points in place of one, which by itself changed their energies by up to 0.15 eV. The results include those changes, while the structures are the first cell's. Any other charge takes the change of the nearest one that was repeated. Counting from the valence-band top, the first cell alone gave no level in the gap.", "The defect is neutral at every Fermi level, with no level in the gap. No positive state was found to be stable in the gap (though the crossing (+1/0) lies only 0.36 eV inside the valence band).", "At a charge of 0, with one unpaired electron and 95% of the atoms' spin on one Ce, it has 6 Te at 3.14 to 3.18 Å, where Sb had 6 Te at 3.00 to 3.17 Å.", "Where Ce has a partly filled d or f shell, its levels are less sure, since r²SCAN misplaces such a shell. At a charge of −1 a state with two unpaired electrons lay lowest in PBEsol, but had some of its charge in a band. So the one that was kept, with no unpaired electrons, may be an excited state, and that charge more stable than it seems. Spin–orbit coupling is left out, though it is strong in the f shell of Ce.", "At a charge of −1, where it isn't stable, the last carriers may be the band's own, which only so small a cell holds near the defect.", "The chemical potentials rest on energies at 0 K in r²SCAN+rVV10, by our DFT code, of the elements, the host and any competing phases, each relaxed within its symmetry and searched for lower magnetic states in small cells. Those phases were picked from lists of known and predicted crystals by earlier calculations and learned potentials' estimates, so one may have been missed. Unmeasured cells that seem to be only the host with a little of the guest weren't counted."], "on HSE06": ["Our DFT code then relaxed the perfect cell and four of the defect's structures in HSE06, on the same lattice but without dispersion forces. The perfect cell's atoms moved by up to 0.03 Å, which gained 0.04 eV, and the defect's structures were given the same moves beforehand. The valence-band top and the gap of 0.47 eV are HSE06's by our DFT code for the crystal's own cell, whose atoms were relaxed likewise, but on a k-mesh and with its symmetry kept. That widened the gap by 0.04 eV.", "At each structure's end our DFT code searched for a lower electronic state, with the net spin free. The atoms were held in that search, so it can miss a state that is lower only once they have moved. At a charge of +1 it found a state 0.66 eV lower, with a net moment of 2.0 μB, which isn't counted, since a carrier is in a band or a wide orbital there, which gains too much by exchange with itself in so small a cell. At a charge of −1 it found a state 1.26 eV lower, with a net moment of 2.0 μB, which isn't counted, since a carrier is in a band or a wide orbital there, which gains too much by exchange with itself in so small a cell.", "With r²SCAN+rVV10, VASP also relaxed the states that are stable or nearly so in a larger supercell, of 95 atoms whose images lie 14.9 Å apart, and corrected them likewise. That changed their energies by +0.03 eV at 0. In that cell they and the perfect crystal were last relaxed with four k-points in place of one, which by itself changed their energies by up to 0.15 eV. HSE06 wasn't run in that cell, and its energies at those charges are given the same changes. Any other charge takes the change of the nearest one that was repeated.", "The defect is neutral at every Fermi level, with no level found in the gap. No positive state was found to be stable in the gap. No negative state was found to be stable in the gap.", "Counting from the valence-band top, the study from r²SCAN+rVV10's energies, in HSE06's gap of 0.43 eV on r²SCAN's structure, has no level in the gap.", "At a charge of 0, with one unpaired electron and 97% of the atoms' spin on one Ce, it has 6 Te at 3.15 to 3.21 Å, where Sb had 6 Te at 2.99 to 3.16 Å.", "The defect's own relaxation in HSE06 gained 0.04 eV at +1, 0.02 eV at 0 and 0.02 eV at −1.", "Where Ce has a partly filled d or f shell, its levels are less sure, since its starting structures and spins come from semilocal functionals, and a hybrid too can misplace such a shell. Spin–orbit coupling is left out, though it is strong in the f shell of Ce."], "on DD-RSH-CAM": ["Our DFT code then relaxed the perfect cell and four of the defect's structures in DD-RSH-CAM, on the same lattice but without dispersion forces. The perfect cell's atoms moved by up to 0.01 Å, which gained 0.00 eV, and the defect's structures were given the same moves beforehand. The valence-band top and the gap of 0.28 eV are DD-RSH-CAM's by our DFT code for the crystal's own cell, whose atoms were relaxed likewise, but on a k-mesh and with its symmetry kept. That hardly changed the gap. DD-RSH-CAM's share of exact exchange falls from 100% at short range to 3% at long range, which is the inverse of the crystal's electronic permittivity, and is half way between at 0.4 Å.", "At each structure's end our DFT code searched for a lower electronic state, with the net spin free. The atoms were held in that search, so it can miss a state that is lower only once they have moved. At a charge of +1 it found a state 0.86 eV lower, with a net moment of 2.0 μB, which isn't counted, since a carrier is in a band or a wide orbital there, which gains too much by exchange with itself in so small a cell. At a charge of −1 it found a state 1.63 eV lower, with a net moment of 2.0 μB, which isn't counted, since a carrier is in a band or a wide orbital there, which gains too much by exchange with itself in so small a cell.", "With r²SCAN+rVV10, VASP also relaxed the states that are stable or nearly so in a larger supercell, of 95 atoms whose images lie 14.9 Å apart, and corrected them likewise. That changed their energies by +0.03 eV at 0. In that cell they and the perfect crystal were last relaxed with four k-points in place of one, which by itself changed their energies by up to 0.15 eV. DD-RSH-CAM wasn't run in that cell, and its energies at those charges are given the same changes. Any other charge takes the change of the nearest one that was repeated.", "The defect is neutral at every Fermi level, with no level found in the gap. No positive state was found to be stable in the gap. No negative state was found to be stable in the gap.", "Counting from the valence-band top, the study from r²SCAN+rVV10's energies, in HSE06's gap of 0.4 eV, has no level in the gap.", "At a charge of 0, with one unpaired electron and 98% of the atoms' spin on one Ce, it has 6 Te at 3.16 to 3.21 Å, where Sb had 6 Te at 2.99 to 3.17 Å.", "The defect's own relaxation in DD-RSH-CAM gained 0.07 eV at +1, 0.02 eV at 0 and 0.09 eV at −1.", "Where Ce has a partly filled d or f shell, its levels are less sure, since its starting structures and spins come from semilocal functionals, and a hybrid too can misplace such a shell. Spin–orbit coupling is left out, though it is strong in the f shell of Ce."]}, "run_times": ["HSE06 single point, with a search for lower states, in our DFT code (50 atoms): 193 s on 8 vCPUs (AMD EPYC).", "HSE06 relaxation, with a search for lower states, in our DFT code, 5 runs (50 atoms): 161 to 1,726 s each on 8 vCPUs (AMD EPYC, Intel Xeon).", "HSE06 band edges of the host in our DFT code (5 atoms): 8 s on 16 vCPUs (AMD EPYC).", "HSE06 relaxation of the host's own cell in our DFT code (5 atoms): 22 s on 8 vCPUs (Intel Xeon).", "HSE06 band edges of the host in our DFT code (5 atoms): 18 s on 8 vCPUs (Intel Xeon).", "DD-RSH-CAM single point, with a search for lower states, in our DFT code (50 atoms): 222 s on 8 vCPUs (AMD EPYC).", "DD-RSH-CAM relaxation, with a search for lower states, in our DFT code, 5 runs (50 atoms): 157 to 6,505 s each on 8 vCPUs (AMD EPYC, Intel Xeon).", "DD-RSH-CAM band edges of the host in our DFT code (5 atoms): 7 s on 16 vCPUs (AMD EPYC).", "DD-RSH-CAM relaxation of the host's own cell in our DFT code (5 atoms): 43 s on 8 vCPUs (Intel Xeon).", "DD-RSH-CAM band edges of the host in our DFT code (5 atoms): 16 s on 8 vCPUs (AMD EPYC).", "HSE06 single point of a reference in our DFT code, 2 runs (1 to 2 atoms): 15 to 18 s each on 8 vCPUs (AMD EPYC).", "r²SCAN+rVV10 single point, with a search for lower states, in our DFT code, 2 runs (50 atoms): 90 to 278 s each on 8 vCPUs (Intel Xeon).", "r²SCAN+rVV10 single point of a reference in our DFT code, 2 runs (1 to 2 atoms): 6 to 10 s each on 8 vCPUs (Intel Xeon)."]}